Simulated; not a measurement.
{"formula": "TeO2", "space_group": "Ima2", "property": "relaxed structure and formation energy", "method": {"name": "r²SCAN", "program": "our DFT code", "known_error": "On oxides and halides in our tests, it missed measured formation enthalpies by 0.07 eV per atom and volumes by 1% on average. Its competing phases and elements may have used one too. Put on one zero, their energies agreed within 0.13 meV per atom in nine of ten, but about one magnetic run in fifty ended in another state."}, "notes": ["A learned potential took the relaxation's first steps, and DFT finished it. No distortion of lower symmetry was looked for, except any that an order of spins or orbitals brings, so the crystal may be unstable against one.", "The values with spin–orbit coupling rest on a further run, with no atom moved. All the others leave it out. In our tests on six compounds, our DFT code and VASP differed by 0.01 eV per atom on average in the coupling's effect on the formation energy.", "The hull is built from a list of measured and predicted phases of these elements, in the same method. Most of those were relaxed by a learned potential and then loosely by DFT, which in a few left the potential's cell as it was.", "A label such as Te1 counts that element's sites, in the structure's order.", "The formation energy is relative to trigonal Te and O₂ molecules.", "The gap in r²SCAN is typically 20 to 30% too narrow, by our tests.", "With spin–orbit coupling a gap in r²SCAN is usually too narrow, so it needn't be nearer the real one than the gap without."], "values": {"formation_energy_eV_per_atom": -1.022, "energy_above_hull_meV_per_atom": 35, "cohesive_energy_eV_per_atom": 3.67, "band_gap_eV": 3.22, "gap_is_direct": false, "least_direct_gap_eV": 3.3, "density_g_per_cm3": 5.22, "volume_Å3_per_atom": 16.91, "magnetic_order": "none", "formation_energy_with_spin_orbit_eV_per_atom": -1.003, "band_gap_with_spin_orbit_eV": 3.07, "least_direct_gap_with_spin_orbit_eV": 3.19, "dimensions_of_bonding": 3, "is_polar": true, "nearest_neighbours_Å": {"Te–O": 1.86}, "neighbours": {"Te1": "3 O (1 at 1.86 and 2 at 1.89 Å) [TeO₃ trigonal pyramid]", "Te2": "5 O at 1.90 to 2.19 Å", "O1": "2 Te at 1.86 and 2.19 Å (138° apart)", "O2": "2 Te at 1.90 and 2.05 Å (130° apart)", "O3": "2 Te at 1.89 and 2.11 Å (135° apart)"}, "lowest_mixture_of_other_formulas": [{"formula": "Te4O9", "space_group": "R-3", "share_of_atoms": 0.963, "formation_energy_eV_per_atom": -1.032, "structure_is_from": "the Materials Project"}, {"formula": "Te", "share_of_atoms": 0.037}], "energy_above_that_mixture_meV_per_atom": -29}, "measured": ["Measured on TeO2 (P41212): band gap 3.58 eV (powder, 295 K, diffuse reflectance).", "Measured on TeO2 (P41212): cohesive energy 3.57 eV per atom (heats of formation).", "Measured on TeO2 (P41212): cohesive energy 241.8 kcal/mol, or 3.495 eV per atom.", "Measured on TeO2 (tetragonal, P41212): density 5.99 g/cm³ (298 K, X-ray density).", "Measured on TeO2 (paratellurite, P41212): density 6 g/cm³ (293 K).", "Measured on TeO2 (tetragonal 422, P41212): density 5990 kg/m³.", "Measured on TeO2 (P41212): formation enthalpy -322.6 kJ/mol, or -1.115 eV/atom (298 K).", "Measured on TeO2 (P41212): formation enthalpy -322.6 kJ/mol (298 K).", "Measured on TeO2 (α, P41212): optical gap 3.75 eV.", "Measured on TeO2 (alpha-TeO2 (paratellurite), P41212): smallest direct gap 3.79 eV (powder, diffuse reflectance spectroscopy).", "Measured on TeO2 (P41212): volume 14.66 Å³/atom (diffraction).", "Measured on TeO2 (P41212): volume 14.70 Å³/atom (diffraction)."], "structure": {"cell": {"a": 6.885, "b": 13.096, "c": 4.502}, "sites": [["Te", "4b", 0.25, 0.127, 0], ["Te", "4b", 0.25, 0.6437, 0.2071], ["O", "4b", 0.25, 0.5146, 0.517], ["O", "4b", 0.25, 0.7048, 0.5908], ["O", "8c", 0.0556, 0.148, 0.7104]], "relaxed_in": "r²SCAN", "before_relaxation": {"source": "a calculated one from the Alexandria database", "space_group": "Ima2", "cell": {"a": 7.005, "b": 13.421, "c": 4.497}, "sites": [["Te", "4b", 0.25, 0.125, 0], ["Te", "4b", 0.25, 0.6447, 0.219], ["O", "4b", 0.25, 0.5151, 0.5214], ["O", "4b", 0.25, 0.7034, 0.6104], ["O", "8c", 0.0554, 0.1463, 0.7088]]}}, "notes_on_the_results": {"notes": ["Through its 3 O, Te1 shares corners with 3 Te (Te–O–Te 135 to 138°). Through its 5 O, Te2 shares corners with 5 Te (Te–O–Te 130 to 138°).", "The crystal lies 35 meV per atom above another structure of this formula, a measured one (COD 1520934) in space group P2_12_12_1. That structure has a formation energy of −1.057 eV per atom and 15.8 Å³ per atom, and is listed with 12 atoms in its primitive cell. On its own mesh of k-points, that structure's gap is 3.5 eV in r²SCAN.", "Another structure of this formula, a measured one (COD 1530871) in space group P4_32_12, lies 34 meV per atom below the crystal.", "No moments survive from a start with parallel spins.", "The band gap is indirect, from a point near k = (0.33, 0.92, 0.43) to a point near k = (0.5, 0.44, 0.43). At their nearest, the two edges' k-points lie 0.23 Å⁻¹ apart. The least direct gap lies at a point near k = (0.55, 0.31, 0.42). Here k is in the reciprocal axes of the conventional cell."]}, "run_times": {"relaxation_and_ground_state": ["The learned potential PET-MAD, first guess at the structure, which DFT may not use (12 atoms): 18 s on 4 vCPUs (AMD EPYC).", "Our DFT code, r²SCAN single point, 3 runs (12 atoms): from 7 s (45 k-points) to 14 s (48 k-points, spin-polarised) on 4 vCPUs (AMD EPYC), summing to 34 s.", "Our DFT code, r²SCAN relaxation (12 atoms, 48 k-points, 8 steps): 16 s on 4 vCPUs (AMD EPYC).", "Our DFT code, r²SCAN single point with band energies, 5 runs (12 atoms, 48 k-points): from 7 s (bands at 15 k-points) to 18 s (bands at 64 k-points) on 4 vCPUs (AMD EPYC), summing to 58 s.", "Our DFT code, r²SCAN+SOC single point with band energies, 2 runs (12 atoms, 45 k-points): 11 s (bands at 12 k-points) and 15 s (with a search for the band edges over many further k-points) on 16 vCPUs (AMD EPYC).", "Together these used 15 vCPU-minutes."]}}